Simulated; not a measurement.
{"step": "Ir(EtCp)(cod)* → Ir(cod)* + (EtCp)*", "covered_by": "NH*, 6 in the cell, or 3.7 a nm²", "abbreviations": {"EtCp": "ethylcyclopentadienyl, C7H9", "cod": "1,5-cyclooctadiene, C8H12"}, "face": "Ir(111)", "about": "Part of a network of reactions for the thermal atomic layer deposition of Ir on itself. The slab was cut from the crystal at rev-vdW-DF2's lattice (a = 3.859 Å), and is 11.1 Å thick, with its lowest 67% of atoms held. In rev-vdW-DF2's tests of this slab with Cl, CO and an adatom, a finer k-mesh than the energies' moved an energy of adsorption by up to 0.02 eV (1.0%), a wider cell (where the site was the same) by 0.05 eV (2.3%), and more held layers by 0.06 eV (2.9%), where the percentages are of those energies' mean size.", "method": "Plane-wave PAW DFT in our DFT code. rev-vdW-DF2 made the structures and vibrations, from starts that learned potentials proposed, and r²SCAN+rVV10, optB88-vdW and RPBE are single points on those structures. optB88-vdW is close kin to rev-vdW-DF2, so their agreement shows little. RPBE has no dispersion, so it binds large fragments too weakly, to the slab and to each other. A star marks what is adsorbed. Energies are electronic, with no zero-point energy unless they say so. PET-MAD ran with D3 dispersion. The slab is Ir150, with its lowest 100 atoms held, in a cell of 1.61 nm² by 32.5 Å, with a dipole correction. Its k-mesh is 2×2 shifted for structures and 3×3 shifted for energies, which are extrapolated from a Gaussian smearing of 0.2 eV. Each energy had a search for lower electronic states. rev-vdW-DF2's also tested for a magnet, and the other methods have spin only where it found one. In a bond or a structure the slab's atoms are marked (s) and the layer's (l), and z is from the slab's highest atom under the layer alone. Atoms count as bonded within 1.22 times the sum of their covalent radii plus 0.1 Å, and hollows of different stacking aren't told apart. Wavenumbers are with the slab held still, so by the reduced mass the stretch of a bond to one of its atoms is too low, by up to about half where that atom is much the lighter. The layer is held still too, so the stretch of a heavy atom's bond to one of its light atoms can be several times too low. The layer's copies are spectators, and whatever the equation names is added to them. Every structure has that same count, which stay whole on the slab but are arranged anew, and its energy is taken against the layer alone, as its own search arranged it, which needn't be the lowest way. What is added can squeeze the spectators into the rest of a small cell, which can cost more than on a wide face at this coverage. Only a metal atom that is added, bare or in a complex, may bond to spectators, and not if one of its ligands is their like. Any other bond to one counts as another species, and so as another step. Whether such a layer would form, or last at a process's temperature, isn't tested here. Each reactant and product is at its lowest found, in a cell of its own with the whole layer. But Ir(EtCp)(cod)* was sought by landing the free molecule, so a lower form may lie behind a barrier. A path may pass through such a form, and the values still count from the given one.", "the_layer_alone_in_rev-vdW-DF2": {"copies_by_their_bonds": {"N to 3 Ir": 6}}, "search": "The learned potential PET-MAD began 32 scans, tried tops in 96 further arrangements of the spectators, and refined the lowest. DFT tried 1 of its lowest paths, and a lower one may exist. Moves between sites, of the spectators too, are taken to be faster than the step.", "known_errors": ["Against 15 barriers of small molecules on Ru, Rh, Ir and NiAl, derived from measurements (three are those of functionals that match molecular beams, one of them RPBE), the mean absolute error was 0.41 eV (46% of the mean size) in rev-vdW-DF2, 0.50 (55%) in r²SCAN+rVV10, 0.35 (39%) in optB88-vdW and 0.16 (18%) in RPBE. On average rev-vdW-DF2 put the 7 from the gas 0.56 eV (77%) too low, the 5 splittings on the surface 0.29 eV (31%) too low and the 3 recombinations 0.28 eV (22%) too high. In rev-vdW-DF2, 29 differences between them of over 0.2 eV (0.87 on average) were 58% off, and 86% had the right sign. So rev-vdW-DF2 missed our pass mark (0.2 eV and 25%, with differences under 50% off and 85% right in sign). RPBE met it. Trends between faces are barely tested. No measured case had a halogen, a precursor or a large ligand, or was on Mo or a silicide.", "In all 26 whole reactions that were checked against tabulated enthalpies (of metal halides, carbonyls and RuO₄), all four methods put the way from the gaseous precursor to the film too far uphill, by a mean 1.6 to 1.9 eV a molecule (47% to 57% of the mean size). Their spread doesn't show this error, and how it's shared among the steps is unknown.", "That check is of clean faces. Among spectators only two values were checked, water's binding among O on Ru and CO's barrier to burning among O on Rh (with 0.44 of a layer, against the measured 0.5), and the mean absolute error was 0.18 eV (20% of the mean size) in rev-vdW-DF2, 0.33 (37%) in r²SCAN+rVV10, 0.18 (21%) in optB88-vdW and 0.27 (30%) in RPBE. These are too few for a pass.", "A lower arrangement may exist. A fragment that is no step's reactant has seldom had such a start.", "Of 161 random states and tops on covered faces, a search twice as long from another seed found one lower by over 0.1 eV for 29 (18%), by 1.12 eV at most, and only a higher one for 25. It found one for 1 of the 2 that had none.", "In 14 random cases with no spin in the narrower cells, VASP's r²SCAN+rVV10 gave the saddles' heights over their two ends within 0.008 eV of this program's on average (1.0% of their mean size), and 0.04 eV at worst."], "outcome": "The top is a saddle that was converged on DFT's forces, with a negative curvature along its mode. DFT relaxations from its two sides gave the structures before and after it. Those could stop at 0.05 eV/Å, so either may be a shelf and no true minimum. The saddle's mode hardly changes the reacting Ir–C distance, so it's mainly another motion, such as a turn, a slide or an approach to the slab.", "top_above_the_reactants_eV": {"covered": {"rev-vdW-DF2": 1.42, "r²SCAN+rVV10": 1.36, "optB88-vdW": 1.39, "RPBE": 2.0, "range": "0.64 eV, 41% of their mean size (0.06 eV without RPBE)"}, "clean": {"r²SCAN+rVV10": 0.89, "optB88-vdW": 0.9, "RPBE": 1.37}}, "top_above_the_free_molecule_eV": {"covered": {"rev-vdW-DF2": 0.29, "r²SCAN+rVV10": -0.04, "optB88-vdW": 0.04, "RPBE": 2.35, "range": "2.39 eV, 351% of their mean size (0.33 eV without RPBE)", "signs": "differ"}, "clean": {"r²SCAN+rVV10": -0.77, "optB88-vdW": -0.56, "RPBE": 1.62}}, "rise_of_the_top_from_the_clean_face_eV": {"r²SCAN+rVV10": 0.73, "optB88-vdW": 0.6, "RPBE": 0.73, "signs": "agree"}, "rates": {"about": "By transition-state theory, at kT/h over the highest in free energy of the top and the two sides, with no tunnelling, diffusion or count of equivalent paths. Where two fragments meet, a constant is per site, and is to be multiplied by both coverages. The adsorbate's atoms vibrate harmonically on a rigid slab, with imaginary modes and those under 50 cm⁻¹ raised to that, which understates the entropy of what is loosely bound. They leave out the layer's own vibrations and the entropy of its arrangements. The products apart have no energy here, so no rise to them is counted.", "°C": [200, 300, 400], "forward": {"rev-vdW-DF2_zero_point_change_to_the_top_eV": -0.13, "rev-vdW-DF2_prefactor_over_the_top_at_300_°C_per_s": "9.1e+12", "log10_rate_constant_per_s": {"rev-vdW-DF2": [-0.8, 1.6, 3.4], "r²SCAN+rVV10": [-0.2, 2.1, 3.8], "optB88-vdW": [-0.6, 1.9, 3.6], "RPBE": [-7.0, -3.5, -1.0], "range": [6.8, 5.6, 4.8], "range_without_RPBE": [0.6, 0.5, 0.4]}}, "from_the_gas": {"about": "Of an ideal gas that is trapped at every collision, and then either leaves or takes this step, on 15 sites a nm². It assumes a free way to where the path begins, which may be a ready hole in the layer, so the real chance may be orders of magnitude lower.", "collisions_per_site_and_s_at_10_Pa": [4100.0, 3700.0, 3400.0], "log10_chance_per_collision_if_the_way_in_is_free": {"rev-vdW-DF2": [-7.9, -7.3, -6.9], "r²SCAN+rVV10": [-4.3, -4.4, -4.4], "optB88-vdW": [-5.2, -5.1, -5.0], "RPBE": [-29.8, -25.4, -22.3], "range": [25.5, 21.0, 17.9], "range_without_RPBE": [3.6, 2.9, 2.5]}}}, "in_rev-vdW-DF2": {"apart": {"Ir(EtCp)(cod)*": "it lies clear of the slab"}, "along_the_path": {"before": {"eV_against_the_top_on_the_structures_mesh": -0.98, "parting_Ir1–C16_Å": 2.24, "bonded": "C to 1 Ir"}, "top": {"eV_against_the_top_on_the_structures_mesh": 0.0, "parting_Ir1–C16_Å": 2.17, "bonded": "C to 1 Ir"}, "after": {"eV_against_the_top_on_the_structures_mesh": -1.76, "parting_Ir1–C16_Å": 4.12, "bonded": "Ir to 3 Ir; C to 1 Ir (×2)"}}, "at_the_top": {"bonds_to_the_slab_Å": {"C14–Ir(s)": [2.17]}, "own_bonds_Å": {"C2–C6": 1.53, "C6–C9": 1.5, "C9–C10": 1.43, "C10–C12": 1.39, "Ir1–C14": 2.38, "C12–C14": 1.47, "C14–H15": 1.16, "Ir1–C16": 2.17, "C9–C16": 1.42, "C14–C16": 1.49, "Ir1–C18": 2.11, "Ir1–C20": 2.09, "C18–C20": 1.44, "C20–C22": 1.51, "C22–C25": 1.54, "Ir1–C28": 2.15, "C25–C28": 1.52, "Ir1–C30": 2.14, "C28–C30": 1.42, "C30–C32": 1.51, "C18–C35": 1.53, "C32–C35": 1.54}, "bader_charge_e": 0.13, "bader_charges_e": {"Ir1": 0.43, "C2": 0.02, "C6": 0.05, "C9": -0.02, "C10": -0.04, "C12": -0.04, "C14": -0.17, "C16": -0.18, "C18": -0.08, "C20": -0.06, "C22": 0.05, "C25": 0.05, "C28": -0.08, "C30": -0.08, "C32": 0.04, "C35": 0.04}, "work_function_eV": {"the_layer_alone": 4.24, "with_it": 3.48}, "wavenumbers_cm-1": "54i 28 35 43 49 60 62 72 91 113 118 154 165 185 235 243 250 258 315 316 371 394 400 420 473 493 512 568 587 598 639 667 670 682 734 742 770 780 791 806 810 817 860 861 879 891 894 938 947 960 976 980 984 989 1015 1040 1049 1056 1058 1069 1140 1150 1160 1165 1182 1192 1207 1217 1230 1239 1274 1280 1304 1310 1314 1323 1342 1345 1370 1404 1406 1408 1424 1430 1439 1445 1446 1451 1458 1463 2337 2847 2883 2889 2903 2907 2931 2932 2942 2950 2957 2963 2964 2982 2984 2989 2993 3001 3009 3093 3119", "to_the_nearest_spectators_Å": ["H8–H(l) 2.23", "H15–N(l) 2.61", "Ir1–H(l) 2.77"], "structure_Å": "Ir1 0.00 0.00 3.72; C2 3.36 -2.66 4.04; H3 3.60 -2.88 2.99; H4 3.31 -1.56 4.15; H5 4.18 -3.03 4.67; C6 2.04 -3.31 4.46; H7 1.83 -3.11 5.53; H8 2.12 -4.41 4.40; C9 0.84 -2.86 3.67; C10 -0.46 -3.44 3.74; H11 -0.74 -4.26 4.39; C12 -1.31 -2.74 2.90; H13 -2.39 -2.85 2.82; C14 -0.55 -1.72 2.16; H15 -1.06 -0.67 2.13; C16 0.82 -1.77 2.76; H17 1.72 -1.43 2.22; C18 1.52 1.13 4.66; H19 2.50 0.82 4.27; C20 0.90 0.22 5.59; H21 1.47 -0.70 5.82; C22 -0.07 0.62 6.67; H23 0.46 1.10 7.52; H24 -0.51 -0.30 7.08; C25 -1.19 1.53 6.13; H26 -0.91 2.59 6.23; H27 -2.10 1.39 6.74; C28 -1.50 1.21 4.68; H29 -2.48 0.74 4.50; C30 -0.92 1.93 3.60; H31 -1.48 1.98 2.65; C32 0.10 3.04 3.77; H33 0.47 3.30 2.76; H34 -0.40 3.95 4.16; C35 1.28 2.63 4.67; H36 2.19 3.14 4.32; H37 1.12 2.97 5.71; Ir(s) -0.68 -1.80 0.00; H(l) 1.95 -4.97 2.24; N(l) -3.45 -0.19 1.21; H(l) 1.91 1.33 2.21"}}, "notes": ["Ir(EtCp)(cod)* is bound differently on the clean face (C to 1 Ir), so the two faces' values are of unlike states.", "On the clean face, the saddle's mode hardly changes the reacting Ir–C distance, so it's mainly another motion, such as a turn, a slide or an approach to the slab.", "In RPBE the reactant lies above the free molecule at this structure, so barriers and rates from that state mean little there."], "doubts": ["The barrier to getting through the layer from the gas has no estimate here, and may be what limits this step."], "run_times": ["a search for a fragment's layers with the learned potential PET-MAD (200 atoms): 5,851 s on 16 vCPUs (AMD EPYC).", "anneals by molecular dynamics, and relaxations with a learned potential, and not DFT (162 atoms): 202 s on one shared H100.", "relaxations with a learned potential, and not DFT (162 atoms): 1 s on one shared H100.", "rev-vdW-DF2 relaxation of a slab in our DFT code, 4 runs (162 atoms): 219 to 295 s each on 16 vCPUs (AMD EPYC).", "a run of our DFT code that needed more memory, 3 runs (162 to 199 atoms): 325 to 394 s each on 16 vCPUs (AMD EPYC).", "rev-vdW-DF2 single point on a slab in our DFT code, with a search for lower electronic states, 3 runs (162 to 199 atoms): 862 to 1,292 s each on 32 vCPUs (AMD EPYC, Intel Xeon).", "a search for a fragment's poses with the learned potential PET-MAD (187 atoms): 888 s on 16 vCPUs (AMD EPYC).", "a search for a step's saddles with the learned potential PET-MAD, 2 runs (187 to 199 atoms): 2,941 to 10,365 s each on 16 vCPUs (AMD EPYC, Intel Xeon).", "a search for a fragment's poses among spectators with the learned potential PET-MAD (199 atoms): 1,334 s on 16 vCPUs (Intel Xeon).", "rev-vdW-DF2 search for a saddle and its ends in our DFT code, with the learned potential PET-MAD choosing the steps (199 atoms): 4,362 s on 16 vCPUs (Intel Xeon).", "r²SCAN+rVV10 single point on a slab in our DFT code, with a search for lower electronic states, 2 runs (162 to 199 atoms): 1,064 to 1,446 s each on 16 vCPUs (AMD EPYC, Intel Xeon).", "optB88-vdW single point on a slab in our DFT code, with a search for lower electronic states, 2 runs (162 to 199 atoms): 295 to 492 s each on 16 vCPUs (AMD EPYC).", "RPBE single point on a slab in our DFT code, with a search for lower electronic states, 2 runs (162 to 199 atoms): 247 to 252 s each on 16 vCPUs (AMD EPYC).", "rev-vdW-DF2 single point on a slab in our DFT code, with a search for lower electronic states (162 atoms): 137 s on 16 vCPUs (AMD EPYC).", "rev-vdW-DF2 force constants of an adsorbate by finite differences in our DFT code, 7 runs (199 atoms): 1,871 to 8,155 s each on 16 vCPUs (AMD EPYC, Intel Xeon)."]}